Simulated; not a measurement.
{"film": "amorphous Ga–Zn oxide (Ga:Zn = 5:1)", "defect": "an oxygen vacancy", "method": "Plane-wave PAW DFT in VASP 6.6.1, with the potentials In_d, Ga_d_GW, Zn, O and H, at 450 eV, in a periodic amorphous cell of about 72 metal atoms, made self-consistent at the one k-point (¼, ¼, ¼). Each run begins with a rough one in PBEsol, which in a charged cell gives a BRMIX warning, as it starts from neutral atoms. Every run is a single point at a structure that r²SCAN relaxed in our DFT code, in a cell that a learned potential had quenched. A defect's structure is a minimum from a search about one site. It needn't be the lowest there, nor its charge the stable one. The cell has one defect for about 100 O, and a uniform background cancels any charge. Its O are matched to the perfect film's by the least movement, which also names any vacant site, and a distance from the defect is from the nearest of that site and its H. r²SCAN and LAK are meta-GGAs, and HSE06 is a screened hybrid. A shift is a core electron's binding energy, as XPS sees it, less its element's mean in the perfect cell. An initial-state shift has no hole, and is that of the depth of r²SCAN's 1s level, for the metals too. A shift with the hole comes from the cost in total energy of taking an electron from one atom's O 1s, In 3d, Ga 2p or Zn 2p shell and out of the cell, while the valence electrons relax, without spin, and the atoms and the other core electrons are held. That cost less the 1s level's depth is set against its mean over eight O, or two atoms of that metal, drawn at random from the perfect cell, and the difference is added to the initial-state shift. A defect's cell is aligned with the perfect one on the levels of the half of the atoms that lie furthest from the defect. The atoms described are any hydroxyl's O, the nearest metal to any H on metal and, where electrons are trapped, the nearby metal or pair of metals whose spheres gain most s electrons in r²SCAN. Beside an H, those must also match the metals that hold the electrons in our DFT code. If that leaves no O or no metal, the most changed one is added, which is that within 4 Å whose 1s level the defect moves most, up or down. In, Ga and Zn count as bonded to O within 2.65, 2.35 and 2.5 Å, and to H within 2.45, 2.2 and 2.25, and H to O within 1.3.", "film's_making": "The film is modelled by 8 cubic, periodic and stoichiometric cells of 174 atoms, with no surface and no hydrogen of their own. A learned potential cooled each from a melt, at 10 K/ps from 1,900 to 700 K, at no pressure. r²SCAN relaxed the cells to zero pressure, though a cube keeps a shear stress of about 1 GPa, and aged them: it put a vacancy (neutral, and +2) or a proton at each O, or a hydride beside each metal atom, relaxed, undid that and relaxed again, and kept any form that was over 0.04 eV lower with no O–O or metal–metal bond. A wider search can still find lower ones. A sputtered or ALD film isn't made so, and its structure may differ.", "known_errors": "An initial-state shift can have the wrong sign beside a defect: in our first 450 or so defects, r²SCAN's hole added 0.4 to 1.0 eV at a hydroxyl, and took 0.3 to 1.0 eV from a metal with trapped electrons, 0.2 ± 0.1 from a hydride's metal and 0.1 ± 0.2 from an O beside a vacancy. Beside a charged defect that was alone, with no free carriers, the shifts would be roughly 0.2 eV higher for each positive charge and lower for each negative one, which can be 100% of them, and that isn't added. The few drawn atoms leave the zero of the shifts with a hole unsure by about 0.04 eV, or 8% of a shift of 0.5 eV. In five defects' cells, a cutoff of 600 eV or four k-points moved r²SCAN's shifts by at most 0.01 eV, or 2% of their mean size. Between gases, such shifts were within about 5% of those of PySCF with all electrons, though each metal had only two or three gases. No larger cell was tried, and no second code has repeated a film.", "lab_check": "Against hydroxyls' measured O 1s shifts in eight crystalline hydroxides and oxyhydroxides, r²SCAN's were 14% (0.16 eV) off on average, mostly too small, which passes our bar of 25%. LAK's and HSE06's were 12% off. In amorphous InGaZnO₄, ZnGa₂O₄ and ZnAl₂O₄, seven separations of O 1s from a metal's line, less the same in that metal's own oxide, were 92% (0.23 eV) off in r²SCAN, which misses that bar, though the sources themselves scatter by 0.1 to 0.3 eV. The shifts of metal–metal bonds in GaSe and InSe had the right sign and were 33% too small, but are too few for a test. No shift at a vacancy or a hydride was checked.", "series": "XPS shifts: oxygen vacancies in amorphous Ga–Zn oxide (Ga:Zn = 5:1)", "cell": {"name": "cell 1, site 151, from a later search", "atoms_with_no_defect": "Ga60 Zn12 O102", "side_Å": 12.77, "film's_density_g/cm³": 5.2}, "charge": "+2", "metals_about_the_vacant_site_in_the_perfect_film": "Ga4", "atoms_within_4_Å_of_the_defect_or_described_below,_by_their_numbers_in_this_cell,_xyz_in_Å": "the vacant site: 0.00 0.00 0.00; Ga 25: -0.75 0.42 -1.79; O 87: -1.01 1.45 1.06; O 112: -1.60 -1.02 -0.85; Ga 29: 2.08 0.15 -0.25; O 146: 1.14 0.62 -1.78; O 157: -0.05 -1.18 2.00; Ga 16: -1.06 -1.98 0.66; Ga 48: 0.04 0.69 2.27; O 88: 1.82 0.75 1.46; O 143: 2.54 -1.63 -0.15; O 106: -1.23 2.19 -1.82; O 168: -0.16 -3.45 -0.04; O 155: -1.01 -0.27 -3.45; Ga 41: -2.61 2.25 1.07; O 162: 1.04 -2.37 -2.54; O 92: 1.70 3.25 0.08; O 159: -3.40 1.52 -0.41; O 99: 3.65 0.94 -0.89; O 114: -2.60 -2.47 1.60; Zn 69: 1.95 2.87 1.98", "atoms": [{"line": "O 1s of atom 112", "is": "the most changed O within 4 Å", "neighbours_(and_how_many_O_each_metal_has)": "Ga at 1.87 Å (4 O), Ga at 1.92 Å (4 O), Ga at 1.92 Å (4 O)", "from_the_defect_Å": 2.08, "in_the_perfect_film": "Ga at 1.81 Å (4 O), Ga at 1.89 Å (5 O), Ga at 2.02 Å (5 O)", "moved_from_there_Å": 0.33, "initial-state_shift_in_r²SCAN_eV": 0.87, "of_which_the_change_from_the_perfect_film_eV": 1.05, "shift_with_the_hole_eV": {"r²SCAN": 0.84, "LAK": 0.87, "HSE06": 0.86}}, {"line": "Ga 2p of atom 29", "is": "the most changed metal within 4 Å", "neighbours": "O at 1.83, 1.84, 1.86 and 1.87 Å; nearest metal Ga at 2.88 Å", "from_the_defect_Å": 2.1, "in_the_perfect_film": "O at 1.87, 1.92, 1.92, 1.93 and 1.94 Å; nearest metal Ga at 2.90 Å", "moved_from_there_Å": 0.21, "initial-state_shift_in_r²SCAN_eV": 0.61, "of_which_the_change_from_the_perfect_film_eV": 0.63, "shift_with_the_hole_eV": {"r²SCAN": 0.58, "LAK": 0.57, "HSE06": 0.62}}], "other_atoms_within_4_Å": {"columns": "the atom (and its neighbours), its distance from the defect in Å, its initial-state shift in r²SCAN, and the change in that from the perfect film, in eV", "rows": ["Ga 25 (4 O, was 5 O) 1.98 0.28 0.43", "O 87 (Ga2, was Ga3) 2.06 -0.64 -0.42", "O 146 (Ga3) 2.21 0.95 1.04", "O 157 (Ga3) 2.32 0.64 0.65", "Ga 16 (4 O, was 5 O) 2.34 0.47 0.28", "Ga 48 (4 O, was 5 O) 2.38 0.46 0.27", "O 88 (Ga2Zn2) 2.45 0.60 0.51", "O 143 (Ga3) 3.02 0.75 0.27", "O 106 (Ga3) 3.10 -0.17 0.06", "O 168 (Ga3) 3.45 0.23 0.06", "O 155 (Ga3) 3.60 -0.32 -0.34", "Ga 41 (4 O) 3.61 -0.20 -0.12", "O 162 (Ga3) 3.63 -0.15 -0.55", "O 92 (Ga2Zn) 3.67 0.39 -0.01", "O 159 (Ga3) 3.75 -0.69 -0.43", "O 99 (Ga3) 3.87 0.73 0.39", "O 114 (Ga3) 3.92 0.42 0.36", "Zn 69 (5 O) 3.99 0.12 0.17"]}, "initial-state_shifts_in_r²SCAN_of_the_cell's_101_O": {"mean_change_from_the_perfect_film_of_the_14_within_4_Å_eV": 0.19, "greatest_eV": {"here": 1.01, "at_the_same_sites_in_the_perfect_film": 0.94}, "number_over_+0.8_eV": {"here": 6, "at_the_same_sites_in_the_perfect_film": 3}}, "rough_addition_to_the_shifts_beside_the_defect_if_it_were_alone,_with_no_background_or_free_carriers,_as_a_point_charge_in_the_film's_calculated_static_permittivity_eV": 0.47, "mean_seconds_for_one_hole_on_16_vCPUs,_with_the_last_two_starting_from_r²SCAN's_orbitals": {"the start in PBEsol": 262, "r²SCAN": 262, "LAK": 282, "HSE06": 2388}, "run_times": ["r²SCAN ground state, with core levels and field gradients, in VASP, 2 runs (173 to 174 atoms): 551 to 692 s each on 16 vCPUs (AMD EPYC, Intel Xeon).", "single points with a core hole in r²SCAN, then LAK, then HSE06, in VASP, 2 runs (173 atoms): 2,635 to 3,760 s each on 16 vCPUs (Intel Xeon).", "LAK ground state, with core levels and field gradients, in VASP (173 atoms): 714 s on 16 vCPUs (AMD EPYC).", "HSE06 ground state, with core levels and field gradients, in VASP (173 atoms): 3,438 s on 16 vCPUs (AMD EPYC)."]}